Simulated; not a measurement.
{"formula": "Rb2CoRh2S4", "space_group": "Fmmm", "property": "magnetic ground state among collinear orders", "method": {"name": "r²SCAN", "program": "dft", "known_error": "On insulators without a U in our tests, it told rightly whether a magnet has a net moment or is an antiferromagnet in 124 of 135, missed measured ordered moments by 0.4 μB on average, and gave an order to 9 of 22 that really have none. Its competing phases and elements may have used any of our builds. Put on one zero, their energies agreed within 0.13 meV per atom in nine of ten, but about one magnetic run in fifty ended in another state."}, "notes": ["The moments are spins alone, and a site's is that within a sphere whose radius is about 0.4 of its atom's shortest bond.", "r²SCAN's large moments can open a gap in a chalcogenide or pnictide of Fe, Co or Ni that is really a metal, as FeSe is, though a real gap may also be over twice as wide."], "caution": "Some of these results are doubtful; see the notes after them.", "structure": {"cell": {"a": 6.034, "b": 9.975, "c": 14.031}, "sites": [["Rb", "8i", 0, 0, 0.3401], ["Co", "4a", 0, 0, 0], ["Rh", "8e", 0.25, 0.25, 0], ["S", "16m", 0, 0.1603, 0.1092]], "relaxed_in": "r²SCAN", "starting_structure": "a calculated one from the Open Quantum Materials Database"}, "values": {"magnetic_order": "ferromagnetic", "kind_of_order_is_decided_in_this_method": false, "net_moment_μB_per_formula_unit": 3.0, "magnetisation_T": 0.17, "site_moments_μB": {"Co": 1.33, "Rh": 0.58, "S": 0.07}, "list_of_orders": [{"order": "spins opposed in none of the Co–Rh pairs at 2.91 Å and all of the Rh–Rh pairs at 7.02 Å", "energy_meV_per_magnetic_atom": -0.2}, {"order": "parallel spins", "energy_meV_per_magnetic_atom": 0}, {"order": "spins opposed in 1/4 of the Co–Rh pairs at 2.91 Å and half of the Rh–Rh pairs at 7.02 Å (0.4 μB on Rh)", "energy_meV_per_magnetic_atom": 40}, {"order": "spins opposed in all of the Co–Rh pairs at 2.91 Å and all of the Rh–Rh pairs at 7.02 Å (0.2 μB on Rh)", "energy_meV_per_magnetic_atom": 76}]}, "ground_state": {"method": "r²SCAN", "program": "dft", "energy_above_hull_meV_per_atom": 0}, "notes_on_the_results": {"notes": ["By their coarse meshes of k-points, the list's energies can be several meV off.", "The magnetic order is undecided, since the lowest states are too close to rank with confidence. One of them has opposed spins and no net moment, and the values are for another.", "No state is clearly lower than this one, of those found from 18 collinear starts. The list's distances and energies, per Co or Rh atom, are from rougher runs with fewer k-points, on the structure relaxed from parallel spins. With the full k-points, and relaxed only where that promised a gain, the best other state lies 0.2 meV per Co or Rh atom lower. That is so slight that parallel spins are shown by convention. The gap depends on the order: in r²SCAN and on the same k-points, another state, with opposed spins and no net moment, has a gap that is 0.07 eV wider. The list leaves out further states, from +40 up. In the list, the state at +76 is a metal."]}}